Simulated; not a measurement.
{"material": "amorphous Ta₅₄Ti₃₆Bi₁₀ oxide", "nominal_atomic_percent": {"Bi": 3.11, "O": 68.94, "Ta": 16.77, "Ti": 11.18}, "how_its_cells_were_made": "The learned potential PET-MAD-S 1.6 cooled 6 melts of about 100 atoms (starting temperature 4000 to 4400 K) at 87 to 97 K/ps, with its pressure corrected to DFT's, to 45% of their starting temperature, and then to 300 K in a few ps. VASP, in r²SCAN+rVV10 without spin, then relaxed each glass's atoms and volume at 0 K. Springs kept the hot anions from pairing. So fast a quench leaves more disorder than a real glass has, and the composition may really crystallise or unmix.", "cell": "Number 1 of 6. One cell's values scatter about the glass's.", "atoms_in_the_cell": {"Bi": 3, "O": 69, "Ta": 17, "Ti": 11}, "structure": {"method": "A learned potential's quench, last relaxed in r²SCAN+rVV10 by our DFT code.", "cubic_cell_side_angstrom": 10.837, "positions_angstrom": {"Bi": [[2.28, 5.81, 3.11], [3.1, 5.77, 8.55], [7.91, 8.79, 0.67]], "O": [[9.55, 5.98, 7.14], [8.48, 3.49, 0.32], [9.14, 8.46, 8.33], [9.83, 6.72, 0.66], [0.12, 4.47, 9.43], [5.27, 2.77, 2.11], [3.69, 9.09, 10.59], [0.79, 9.82, 3.94], [1.64, 5.94, 0.3], [4.75, 7.18, 6.01], [3.5, 9.39, 4.95], [0.15, 8.39, 6.45], [2.57, 3.18, 1.41], [0.43, 0.17, 6.19], [1.69, 0.97, 2.59], [1.36, 5.6, 7.08], [5.06, 6.17, 9.83], [7.87, 5.02, 5.14], [1.72, 7.27, 4.83], [4.01, 1.56, 10.8], [3.88, 1.53, 4.72], [9.04, 0.81, 9.85], [4.48, 10.28, 8.45], [0.84, 2.01, 0.01], [7.38, 7.09, 6.11], [9.01, 0.1, 4.05], [2.04, 2.71, 6.44], [6.38, 1.16, 9.05], [3.89, 7.3, 2.85], [7.22, 7.36, 9.95], [0.31, 10.49, 8.73], [5.86, 3.47, 10.23], [5.97, 6.08, 3.96], [9.46, 3.45, 6.25], [10.7, 2.4, 8.15], [6.22, 8.32, 7.92], [1.75, 8.27, 1.62], [4.46, 2.37, 7.43], [8.47, 10.47, 6.61], [7.24, 1.17, 1.02], [4.13, 4.9, 6.86], [9.75, 7.29, 4.52], [5.37, 7.99, 1.06], [4.0, 10.3, 2.45], [8.49, 5.5, 9.23], [6.31, 0.46, 3.7], [8.87, 5.26, 2.97], [7.45, 8.76, 4.36], [10.28, 9.24, 0.15], [8.04, 2.79, 3.44], [6.4, 9.72, 10.34], [0.13, 4.99, 4.6], [6.88, 5.4, 0.95], [2.99, 3.93, 9.91], [7.46, 7.35, 2.36], [2.51, 0.83, 8.55], [5.64, 10.23, 5.82], [5.65, 3.7, 5.36], [8.12, 3.09, 8.57], [10.77, 4.29, 1.44], [3.15, 4.41, 4.37], [1.34, 8.1, 9.41], [2.51, 9.36, 7.08], [3.82, 8.02, 8.47], [4.28, 5.14, 1.55], [1.76, 10.57, 10.81], [10.61, 2.37, 4.03], [6.53, 5.46, 7.8], [10.06, 0.55, 1.63]], "Ta": [[5.91, 5.48, 5.99], [9.34, 3.83, 4.42], [5.64, 6.41, 2.13], [9.58, 4.08, 8.07], [4.53, 1.32, 8.9], [1.24, 4.03, 0.02], [4.55, 8.84, 6.75], [7.61, 2.07, 10.18], [0.24, 6.38, 5.88], [0.64, 7.63, 0.27], [8.04, 6.83, 4.18], [10.7, 0.62, 3.41], [7.92, 7.04, 8.0], [2.53, 9.64, 9.07], [10.64, 0.28, 10.66], [3.76, 3.24, 5.7], [10.06, 9.81, 7.29]], "Ti": [[4.36, 3.5, 0.69], [4.54, 10.81, 4.23], [6.75, 1.88, 2.59], [7.5, 10.34, 4.99], [2.37, 1.3, 1.03], [9.12, 5.04, 1.17], [6.58, 5.24, 9.93], [5.44, 8.36, 9.71], [1.15, 1.48, 7.37], [3.64, 8.75, 1.63], [1.66, 9.09, 5.29]]}}, "density": {"method": "The volume that VASP's r²SCAN+rVV10 gave after the learned potential's quench.", "known_error": "It was 4% from the measured density (root mean square) in 45 oxide glasses and dense films.", "g_per_cm3": 6.96}, "thermal_conductivity": {"method": "Calculated by the harmonic theory of Allen and Feldman, in r²SCAN+rVV10 without spin, by our plane-wave PAW DFT code. That relaxed the cell's atoms again at its volume, to 0.003 eV/Å, and found its force constants by perturbation theory, at 500 eV and Γ. They were interpolated to 4×4×4 wavevectors, with the long-ranged forces of the Born charges. A mode's diffusivity sums its couplings to the others by the heat flux, and we gave that sum's delta function a Gaussian's standard deviation of 1.1 meV, which is four spacings of the lower half of the modes. The modes have Bose–Einstein statistics, and the structure is frozen at every temperature. Anharmonicity, the long free paths of sound waves, any electrons' heat and a film's interfaces are left out.", "known_error": "It usually reads low, and it failed its check on films. For about 55 bulk oxide glasses at room temperature, it gave a median 0.8 of the measured value, and 0.65 to 1.1 for eight in ten. About a quarter of those were measured as diffusivities, which we multiplied by our own heat capacities. For 19 oxide and nitride films the median was 0.8 too, but that range was 0.5 to 1.6, and it predicted the changes between one laboratory's films no better than assuming none. In–Zn and In–Ga–Zn oxides read 0.45 to 0.75, and no oxide of Hf or Zr could be checked. Other temperatures are nearly unchecked, and the cold values can be much lower still, as Si₃N₄'s was at 100 K.", "at_300_k_w_per_m_k": 0.849, "along_x_y_and_z_at_300_k_w_per_m_k": [0.889, 0.855, 0.803], "by_temperature_w_per_m_k": {"100 K": 0.399, "150 K": 0.564, "200 K": 0.689, "250 K": 0.781, "300 K": 0.849, "400 K": 0.937, "500 K": 0.988, "600 K": 1.02}}, "dielectric_response": {"method": "Perturbation theory in r²SCAN+rVV10 by our DFT code, on a shifted 2×2×2 mesh, with the ions' part from the harmonic modes at Γ. One soft mode can dominate that part in a cell.", "known_error": "These weren't themselves checked against measurements. In 356 oxide cells both constants were a median 2% above those of a method in VASP, whose static constant erred by about 25% against measured oxides. That one was 1.6 to 1.8 times too high for five of nine films with much La or Zr, and only 0.4 to 0.6 of the four highest measured constants, those of Nb₂O₅, SrTa₂O₆, LaLuO₃ and a bismuth borate.", "electronic_dielectric_constant": 5.03, "static_dielectric_constant": 32.1, "mean_born_charges_e": {"Bi": 4.6, "O": -2.64, "Ta": 6.61, "Ti": 5.06}}, "run_times": ["r²SCAN+rVV10 relaxation, perturbation theory with a field and Allen–Feldman sums in our DFT code (100 atoms): 569 s on 16 vCPUs (AMD EPYC)."]}